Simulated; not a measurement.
{"formula": "RbInSb", "space_group": "C2/m", "property": "effective masses", "method": {"name": "r²SCAN+rVV10 without spin–orbit coupling or phonons, as the bare bands' conductivity masses, averaged over each edge's carriers at 300 K", "program": "The DFT code and BoltzTraP2 26.3.1", "known_error": "In our tests against HSE06 with spin–orbit coupling, r²SCAN's mean masses were 8% off for the electrons of 12 semiconductors and 13% off for the holes of nine, which were mostly too light."}, "notes": ["A carrier's mass is the harmonic mean over directions.", "The distance to the next band is the least at one k-point, among the states within 0.1 eV of the edge.", "Spin–orbit coupling on its heavy atoms can change the masses markedly.", "Coordinates of k are in the reciprocal axes of the conventional cell."], "caution": "The crystal's structure or ground state is in some doubt; see the notes after the results.", "values": {"electron_mass_mₑ": 0.16, "electron_masses_by_direction_mₑ": {"normal to the bc plane": 0.13, "along b": 0.13, "along c": 0.29}, "electron_density_of_states_mass_mₑ": 0.25, "effective_density_of_conduction_states_at_300_K_per_cm3": 3.1e+18, "conduction_bottom_at": "near k = (0.68, 0, −0.17)", "distance_to_the_next_conduction_band_eV": 1.07, "hole_mass_mₑ": 0.31, "hole_masses_by_direction_mₑ": {"at 2° from the normal to the bc plane": 0.13, "at 2° from c": 0.84, "along b": 1.4}, "hole_density_of_states_mass_mₑ": 0.73, "effective_density_of_valence_states_at_300_K_per_cm3": 1.6e+19, "valence_top_at": "near k = (1, 0.06, −0.5)", "distance_to_the_next_valence_band_eV": 0.57}, "structure": {"cell": {"a": 12.128, "b": 4.599, "c": 8.803, "beta": 121.42}, "sites": [["Rb", "4i", 0.0616, 0, 0.3499], ["In", "4i", 0.3625, 0, 0.9554], ["Sb", "4i", 0.2976, 0, 0.2369]], "relaxed_in": "r²SCAN+rVV10", "starting_structure": "a calculated one from the Open Quantum Materials Database"}, "ground_state": {"method": "r²SCAN+rVV10", "program": "dft", "energy_above_hull_meV_per_atom": 0, "magnetic_order": "none"}, "notes_on_the_results": {"notes": ["The remaining notes are on the crystal's structure and ground state.", "In r²SCAN+rVV10, a gap as narrow as this crystal's is often half the real one, or less."]}, "run_times": {"this_property": ["r²SCAN+rVV10 single point with band energies, 3 runs (6 atoms, 108 k-points): from 7 s (bands at 1 k-point) to 12 s (bands at 44 k-points) on 4 vCPUs (AMD EPYC), summing to 30 s.", "r²SCAN+rVV10 single point with band energies, 4 runs (6 atoms, 108 k-points): from 8 s (bands at 320 k-points) to 9 s (bands at 247 k-points) on 16 vCPUs (AMD EPYC), summing to 34 s.", "BoltzTraP2, band interpolation and Boltzmann transport (6 atoms, 2 bands, 596 irreducible k-points): 26 s on 4 vCPUs (AMD EPYC).", "Together these used 13 vCPU-minutes."]}}